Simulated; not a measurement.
{"film": "amorphous In–Ga oxide (In:Ga = 1:5)", "defect": "an oxygen vacancy", "method": "Plane-wave PAW DFT in VASP 6.6.1, with the potentials In_d, Ga_d_GW, Zn, O and H, at 450 eV, in a periodic amorphous cell of about 72 metal atoms, made self-consistent at the one k-point (¼, ¼, ¼). Each run begins with a rough one in PBEsol, which in a charged cell gives a BRMIX warning, as it starts from neutral atoms. Every run is a single point at a structure that r²SCAN relaxed in our DFT code, in a cell that a learned potential had quenched. A defect's structure is a minimum from a search about one site. It needn't be the lowest there, nor its charge the stable one. The cell has one defect for about 100 O, and a uniform background cancels any charge. Its O are matched to the perfect film's by the least movement, which also names any vacant site, and a distance from the defect is from the nearest of that site and its H. The O K edge is the absorption of X-rays by one O's 1s electron, in the dipole approximation, as the mean of three polarisations. The cell is made self-consistent, without spin, with a whole 1s electron or half of one taken from that O and from the cell, in the meta-GGA r²SCAN or LAK. With that density held, the empty levels are found at four special k-points. A line's energy is its level, plus the cost in total energy of the whole hole in the same functional, plus one constant for each method, which puts crystalline ZnO's highest peak at 537.6 eV, the median of seven published spectra, which span 1.1 eV. Lines are Gaussians, 1 eV wide at half height, and there are no vibrations or excitations of a second electron. Everything is for 528 to 548 eV. The edge is where the cross-section first reaches 0.25 Mb, the mean energy is weighted by it, and a peak is a maximum that stands out by 3% of the highest. An initial-state shift is the depth of r²SCAN's 1s level with no hole, less the mean in the perfect cell. For that, the levels of the half of the atoms that lie furthest from the defect are aligned with the perfect cell's. The O is the hydroxyl's, or at a vacancy the one within 4 Å whose level the vacancy changes most, up or down. It's compared with the O at the same site of the perfect film. A film's spectrum would be the mean over all its O. The initial-state shifts aren't corrected for the charged defect's periodic images or background. In, Ga and Zn count as bonded to O within 2.65, 2.35 and 2.5 Å, and to H within 2.45, 2.2 and 2.25, and H to O within 1.3.", "film's_making": "The film is modelled by 8 cubic, periodic and stoichiometric cells of 180 atoms, with no surface and no hydrogen of their own. A learned potential cooled each from a melt, at 10 K/ps from 1,900 to 700 K, at no pressure. r²SCAN relaxed the cells to zero pressure, though a cube keeps a shear stress of about 1 GPa, and aged them: it put a vacancy (neutral, and +2) or a proton at each O, or a hydride beside each metal atom, relaxed, undid that and relaxed again, and kept any form that was over 0.04 eV lower with no O–O or metal–metal bond. A wider search can still find lower ones. A sputtered or ALD film isn't made so, and its structure may differ.", "known_errors": "At three sites in r²SCAN with a whole hole, a 3×3×3 mesh in place of the four k-points changed the cross-section by 1% on average, and moved the edge and peaks by at most 0.1 eV, though a faint peak can come or go. No larger cell was tried, and no second code has repeated a spectrum.", "lab_check": "Six measured peaks of crystalline β-Ga₂O₃, In₂O₃ and Mg(OH)₂ were compared with our nearest ones. On the scale that we had fixed beforehand, from the highest peaks of ZnO and MgO, r²SCAN's with a whole hole were 1.0 eV off on average, or 30% of the peaks' spacing, which misses our bar of 15%. That matched different peaks of MgO, so after seeing the spectra we set the scale here on ZnO alone. On it the miss is 0.5 eV (15%) with a whole hole in either functional, which is no fresh test. Half a hole does as well on the oxides, but gives no separate first peak in the hydroxide. The heights weren't checked, and we found no measured spectrum of a film like these or of a defect.", "series": "O K edges: oxygen vacancies in amorphous In–Ga oxide (In:Ga = 1:5)", "cell": {"name": "cell 5, site 147", "atoms_with_no_defect": "In12 Ga60 O108", "side_Å": 12.96, "film's_density_g/cm³": 5.5}, "charge": "+2", "metals_about_the_vacant_site_in_the_perfect_film": "Ga3", "atoms_within_4_Å_of_the_defect_or_described_below,_by_their_numbers_in_this_cell,_xyz_in_Å": "the vacant site: 0.00 0.00 0.00; O 153: -0.79 1.05 1.06; Ga 65: 0.80 0.20 2.00; Ga 62: 1.55 -0.19 -1.62; Ga 42: -2.22 0.05 0.41; O 98: -2.01 -1.61 -0.40; O 72: 1.58 -1.91 -0.98; O 92: 0.24 0.54 -2.64; O 86: 2.47 1.02 -0.54; O 129: -0.20 -1.16 2.66; O 130: 2.41 -0.89 1.41; O 116: -2.94 1.05 -0.98; Ga 50: -1.18 2.91 1.23; O 117: 2.01 1.51 2.25; In 1: -1.70 1.12 -2.75; Ga 35: 3.36 0.73 1.11; O 125: -3.21 -0.64 1.85; Ga 36: 2.80 -2.48 0.43; Ga 43: 0.71 -3.31 -1.84; O 112: -1.16 3.10 -2.12; O 170: 0.08 3.96 0.32", "O": "atom 153", "is": "the most changed O within 4 Å", "neighbours_(and_how_many_O_each_metal_has)": "Ga at 1.86 Å (4 O), Ga at 1.91 Å (4 O), Ga at 2.03 Å (4 O)", "from_the_defect_Å": 1.69, "in_the_perfect_film": "Ga at 1.83 Å (4 O), Ga at 1.95 Å (5 O), Ga at 2.00 Å (4 O), In at 2.62 Å (6 O)", "moved_from_there_Å": 0.86, "initial-state_shift_in_r²SCAN_eV": 0.95, "of_which_the_change_from_the_perfect_film_eV": 0.94, "absorption_in_the_perfect_film": {"cross-section_in_Mb_at_every_0.5_eV_from_528_eV": {"r²SCAN, whole hole": "0.00 0.00 0.00 0.00 0.00 0.00 0.01 0.04 0.12 0.27 0.50 0.74 0.94 1.11 1.21 1.10 0.88 0.76 0.71 0.63 0.58 0.54 0.50 0.54 0.61 0.66 0.63 0.58 0.53 0.53 0.58 0.55 0.47 0.42 0.39 0.34 0.33 0.33 0.36 0.38 0.37", "r²SCAN, half a hole": "0.00 0.00 0.00 0.00 0.00 0.00 0.02 0.05 0.12 0.24 0.38 0.55 0.75 1.02 1.24 1.26 1.09 0.95 0.84 0.79 0.77 0.68 0.65 0.68 0.71 0.74 0.78 0.71 0.64 0.69 0.72 0.67 0.59 0.53 0.46 0.40 0.39 0.42 0.44 0.43 0.41", "LAK, whole hole": "0.00 0.00 0.00 0.00 0.00 0.00 0.01 0.06 0.15 0.30 0.50 0.72 0.92 1.09 1.18 1.07 0.85 0.73 0.68 0.59 0.55 0.50 0.48 0.52 0.58 0.61 0.58 0.55 0.52 0.53 0.58 0.55 0.47 0.42 0.38 0.34 0.32 0.33 0.36 0.36 0.35"}, "peaks_in_eV_(and_Mb)": {"r²SCAN, whole hole": "535.0 (1.21), 540.5 (0.66), 543.1 (0.58)", "r²SCAN, half a hole": "535.3 (1.28), 541.0 (0.78), 542.9 (0.72)", "LAK, whole hole": "535.0 (1.18), 540.4 (0.61), 543.1 (0.58)"}, "edge_eV": {"r²SCAN, whole hole": 532.44, "r²SCAN, half a hole": 532.55, "LAK, whole hole": 532.35}, "mean_energy_eV": {"r²SCAN, whole hole": 538.93, "r²SCAN, half a hole": 539.3, "LAK, whole hole": 538.9}}, "absorption_with_the_defect": {"cross-section_in_Mb_at_every_0.5_eV_from_528_eV": {"r²SCAN, whole hole": "0.00 0.00 0.00 0.00 0.00 0.00 0.00 0.01 0.04 0.12 0.45 1.09 1.41 1.24 1.14 1.14 1.01 0.78 0.63 0.58 0.58 0.60 0.60 0.57 0.55 0.52 0.52 0.52 0.44 0.37 0.35 0.33 0.31 0.35 0.43 0.45 0.41 0.37 0.35 0.34 0.35", "r²SCAN, half a hole": "0.00 0.00 0.00 0.00 0.00 0.00 0.00 0.02 0.05 0.15 0.38 0.71 0.97 1.14 1.33 1.42 1.29 1.04 0.89 0.80 0.72 0.70 0.70 0.75 0.77 0.75 0.73 0.64 0.53 0.48 0.43 0.37 0.38 0.46 0.53 0.52 0.47 0.42 0.41 0.41 0.38", "LAK, whole hole": "0.00 0.00 0.00 0.00 0.00 0.00 0.00 0.01 0.04 0.15 0.56 1.20 1.37 1.19 1.13 1.10 0.94 0.73 0.60 0.57 0.56 0.55 0.55 0.55 0.53 0.50 0.49 0.49 0.42 0.36 0.35 0.33 0.32 0.36 0.42 0.43 0.41 0.37 0.34 0.33 0.33"}, "peaks_in_eV_(and_Mb)": {"r²SCAN, whole hole": "534.0 (1.41), 545.3 (0.45)", "r²SCAN, half a hole": "535.5 (1.42), 539.9 (0.77), 545.1 (0.54)", "LAK, whole hole": "533.8 (1.39), 545.3 (0.43)"}, "edge_eV": {"r²SCAN, whole hole": 532.76, "r²SCAN, half a hole": 532.75, "LAK, whole hole": 532.68}, "mean_energy_eV": {"r²SCAN, whole hole": 538.59, "r²SCAN, half a hole": 538.98, "LAK, whole hole": 538.53}}, "change_from_the_perfect_film_eV": {"edge": {"r²SCAN, whole hole": 0.33, "r²SCAN, half a hole": 0.2, "LAK, whole hole": 0.33}, "mean energy": {"r²SCAN, whole hole": -0.33, "r²SCAN, half a hole": -0.32, "LAK, whole hole": -0.37}}, "run_times": ["r²SCAN ground state, with core levels and field gradients, in VASP, 2 runs (179 to 180 atoms): 732 to 736 s each on 16 vCPUs (AMD EPYC).", "r²SCAN single point with a core hole, and its absorption at that density, in VASP, 2 runs (179 to 180 atoms): 1,984 to 3,318 s each on 16 vCPUs (AMD EPYC).", "r²SCAN single point with half a core hole, and its absorption at that density, in VASP, 2 runs (179 to 180 atoms): 2,363 to 2,368 s each on 16 vCPUs (AMD EPYC).", "LAK single point with a core hole, and its absorption at that density, in VASP, 2 runs (179 to 180 atoms): 2,361 to 2,669 s each on 16 vCPUs (AMD EPYC).", "LAK ground state, with core levels and field gradients, in VASP, 2 runs (179 to 180 atoms): 806 to 869 s each on 16 vCPUs (AMD EPYC, Intel Xeon)."]}